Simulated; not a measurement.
{"material": "amorphous SiO₂/largely crystalline HfO₂ with an oxide layer of 75% V and 25% Y", "family": "dipole layers between amorphous silica and largely crystalline hafnia", "design": {"dopant": "V", "codopant": "Y", "share": 25}, "added_cations_1e14_per_cm2": {"V": 5.44, "Y": 1.81}, "method": "Learned potentials made this structure. NEP89 quenched the two films, and PET-MAD relaxed them, and then, with every mass set to 25 u, melted the middle of the stack at 5000 K, held it at 3200 K for 4.5 ps, cooled it to 1400 K in 9 ps and then to 100 K, and relaxed it. r²SCAN at 500 eV (PAW, Γ point, dipole correction) then relaxed it for up to 12 steps, towards 0.12 eV/Å. Atoms tagged 0 stayed where the potentials put them, and those tagged 2 moved as one body. The undoped stacks' and crystalline oxides' values were calculated beforehand in the DFT code, with the same PAW files. A threshold shift is the vacuum step of a blank, which is the same stack with a layer of HfO₂, less this stack's.", "check_against_measurements": "This method missed its check: for six elements, differences between mean shifts were 0.32 V off, where 0.25 was allowed and predicting no change gives 0.44. That supports a large change's direction, and not its size. The other quantities are unchecked. No measured shift was compared for V. Measured with Y alone, in other stacks: −0.14 V for 0.1 nm of its oxide, and −0.22 V for 0.7 nm (Zheng et al., IEEE Transactions on Electron Devices, 2022).", "limits": "There is no silicon channel, gate metal or fixed charge, and the layer was put at the interface by hand. The potentials have no explicit long-range electrostatics. PET-MAD's energies favour large dipoles more than r²SCAN's do, so it probably exaggerates differences between layers. The slab's free faces can set its gap. The melt's height is fixed by an assumed volume for each oxide, which the added thickness mostly repeats.", "note": "This is one small glass. Its step scatters from glass to glass by 0.6 to 1.2 V, depending on the layer, so only the mean of many is a prediction. A state's shares are as the DFT code divides it among the atoms, and another division would give other shares.", "zero_of_the_shifts": "The blank only adds HfO₂ to HfO₂, which should shift nothing, yet its vacuum step lies 0.26 ± 0.05 V from that of the stack with no layer, for an unknown cause. So the zero of these shifts is unsure by about that much, and those from the blank were mostly more negative than the measured ones.", "threshold_shift_of_all_cells_V": {"mean": -0.318, "standard_error": 0.074, "cells": 126, "mean_from_the_stack_with_no_layer": -0.05}, "r2SCAN": {"vacuum_step_hafnia_less_silica_eV": 1.073, "slab_gap_eV": 1.773, "highest_filled_state_shares": {"Si": 0.0, "O": 0.93, "Hf": 0.07, "V": 0.0, "Y": 0.0}, "lowest_empty_state_shares": {"Si": 0.0, "O": 0.27, "Hf": 0.02, "V": 0.7, "Y": 0.0}, "threshold_shift_V": -1.47, "largest_force_left_eV_per_angstrom": 0.052, "dopants": {"V": {"effective_coordination_number": 3.64, "oxygen_bond_angstrom": 1.711, "share_of_its_oxygens_on_Si": 0.09, "share_of_its_oxygens_on_Hf": 0.59}, "Y": {"effective_coordination_number": 5.45, "oxygen_bond_angstrom": 2.232, "share_of_its_oxygens_on_Si": 0.09, "share_of_its_oxygens_on_Hf": 0.45}}, "Si_O_Si_bridges": 45, "oxygens_on_one_Si": 6, "O_O_bonds": 0}, "structure_from_the_learned_potentials": {"cell_angstrom": [10.5, 10.5, 31.0], "elements": "Si O O Si Si Si Si O O Si Si O Si O O O O O O Si O O Si O O O O Si O Si O Si O O O O O O Si O O O Si O Si O Si Si O Si O Si Si O O Si O O O O O O O Si O Si O O O O O O O O O O Hf O O O O O O Hf Hf O Hf Hf Hf Hf O Hf O O Hf Hf Hf O O O O O O Hf Hf O O O O O O O Hf O O Hf O O O O O Hf O Hf O O O O O O O Hf O Hf O Hf Hf O O O Hf O Hf Hf O O V Y V O O V O O O O V O O V O O O O Y O V O O O", "tags": "11100111110010101000110110011010100010101011100001110010100110110111010111121121121111111211121121112122112111212211122121112212122112112111221111111111111111111111111111", "positions_angstrom": [[1.576, 9.346, 15.615], [4.145, 4.411, 10.798], [3.129, 8.256, 11.889], [3.596, 3.694, 6.74], [5.059, 10.08, 8.56], [7.345, 4.868, 12.208], [1.696, 5.4, 13.152], [0.443, 8.188, 15.889], [7.89, 8.035, 16.756], [1.743, 8.405, 12.734], [6.963, 6.134, 8.328], [6.933, 4.547, 8.618], [9.73, 9.71, 11.219], [4.485, 0.013, 5.35], [5.84, 4.585, 12.795], [4.47, 0.942, 7.864], [1.586, 1.479, 12.24], [0.477, 1.61, 8.007], [4.698, 9.013, 7.413], [1.615, 8.083, 7.199], [3.325, 5.133, 13.312], [10.146, 5.599, 9.552], [4.222, 6.594, 6.693], [10.282, 3.184, 11.228], [7.669, 3.862, 10.961], [10.227, 4.294, 7.35], [6.672, 10.283, 8.727], [4.334, 9.252, 11.429], [3.915, 2.677, 12.735], [5.058, 1.201, 6.347], [1.362, 5.119, 11.586], [3.952, 9.093, 5.949], [9.987, 10.339, 9.776], [4.401, 7.62, 5.413], [2.312, 8.982, 5.99], [0.42, 6.954, 7.127], [7.89, 3.046, 15.809], [8.428, 6.353, 7.625], [4.246, 3.157, 9.741], [5.656, 6.439, 7.436], [0.559, 8.94, 11.754], [4.059, 3.789, 8.288], [3.175, 1.53, 11.865], [3.276, 1.971, 10.299], [7.157, 3.249, 9.537], [4.502, 2.638, 5.896], [7.608, 0.792, 7.828], [0.862, 3.185, 7.824], [8.03, 2.126, 8.699], [7.119, 7.789, 11.05], [1.972, 9.334, 14.034], [0.485, 4.454, 10.411], [9.959, 5.845, 7.866], [2.048, 3.235, 6.724], [8.411, 8.775, 11.18], [10.395, 0.1, 8.261], [6.873, 7.213, 9.553], [1.39, 3.783, 9.251], [3.802, 5.15, 6.092], [4.263, 9.63, 9.863], [3.983, 0.16, 12.182], [8.996, 0.065, 7.399], [3.869, 0.564, 16.718], [4.326, 4.206, 12.392], [0.916, 9.347, 8.0], [0.028, 1.941, 12.245], [5.742, 2.534, 9.858], [5.793, 8.563, 11.628], [6.688, 1.162, 6.512], [1.275, 6.956, 13.331], [2.917, 7.122, 7.608], [7.447, 6.452, 11.896], [0.027, 5.623, 20.697], [3.989, 2.412, 21.523], [0.918, 8.647, 21.137], [6.806, 0.285, 25.65], [9.408, 3.969, 14.938], [1.006, 2.045, 18.838], [8.735, 6.061, 24.01], [1.629, 3.44, 20.951], [6.787, 1.853, 20.914], [10.0, 4.021, 23.269], [9.461, 2.839, 20.671], [7.067, 10.175, 20.782], [1.164, 6.933, 17.436], [7.29, 1.024, 13.923], [0.226, 4.092, 19.551], [5.518, 6.859, 20.834], [0.181, 2.37, 22.289], [5.333, 5.861, 24.52], [9.157, 7.578, 21.833], [5.648, 2.276, 22.682], [1.826, 7.63, 19.044], [3.646, 9.452, 24.478], [2.658, 1.512, 20.151], [10.375, 5.987, 22.665], [7.672, 7.639, 23.304], [3.63, 2.866, 18.909], [7.927, 8.904, 19.271], [6.336, 1.006, 16.536], [6.718, 4.862, 25.494], [4.509, 7.98, 19.568], [0.438, 7.562, 23.774], [5.566, 9.904, 24.459], [2.894, 8.678, 20.486], [6.516, 8.469, 21.692], [7.479, 2.728, 23.56], [6.232, 6.151, 22.714], [3.604, 7.6, 22.072], [3.572, 10.391, 21.478], [2.057, 2.524, 23.395], [10.477, 9.767, 18.435], [2.81, 0.596, 23.222], [6.131, 7.932, 24.63], [4.547, 7.143, 15.164], [8.003, 6.076, 17.902], [8.856, 4.293, 18.562], [6.451, 0.317, 22.842], [4.691, 4.148, 23.496], [9.067, 10.101, 21.092], [3.579, 6.593, 25.022], [2.984, 4.102, 22.421], [2.186, 5.805, 15.911], [9.887, 8.461, 19.802], [8.614, 9.318, 23.921], [9.958, 0.853, 23.365], [4.157, 5.288, 17.931], [8.97, 2.448, 25.599], [1.123, 0.31, 16.023], [1.906, 5.687, 22.987], [4.526, 1.339, 24.046], [10.473, 0.984, 17.535], [9.339, 5.656, 15.963], [8.248, 0.977, 24.48], [2.728, 8.747, 16.665], [10.253, 9.364, 22.703], [8.372, 4.104, 24.695], [0.151, 3.018, 16.321], [1.301, 0.889, 21.489], [5.311, 3.085, 15.087], [2.529, 7.72, 23.778], [1.524, 9.651, 23.526], [7.824, 2.685, 19.42], [7.302, 9.919, 17.661], [1.196, 4.87, 17.916], [6.447, 5.947, 16.413], [6.588, 2.058, 15.308], [4.417, 5.03, 15.778], [4.595, 4.209, 19.121], [9.533, 0.66, 11.987], [2.881, 3.298, 16.193], [3.966, 9.774, 17.576], [6.197, 3.674, 18.744], [5.539, 8.97, 16.875], [5.968, 10.457, 19.036], [8.445, 4.645, 13.343], [8.928, 0.53, 14.251], [8.473, 1.18, 18.322], [6.888, 6.284, 19.494], [1.537, 4.163, 16.249], [0.888, 4.438, 14.19], [3.003, 10.283, 19.002], [9.952, 2.107, 13.796], [9.798, 6.96, 18.34], [9.021, 7.566, 14.941], [9.287, 9.472, 13.788], [6.035, 7.589, 15.746], [4.335, 5.018, 20.705], [8.914, 0.349, 15.924], [6.908, 7.914, 14.359]]}, "structure_after_r2SCAN": {"cell_angstrom": [10.5, 10.5, 31.0], "elements": "Si O O Si Si Si Si O O Si Si O Si O O O O O O Si O O Si O O O O Si O Si O Si O O O O O O Si O O O Si O Si O Si Si O Si O Si Si O O Si O O O O O O O Si O Si O O O O O O O O O O Hf O O O O O O Hf Hf O Hf Hf Hf Hf O Hf O O Hf Hf Hf O O O O O O Hf Hf O O O O O O O Hf O O Hf O O O O O Hf O Hf O O O O O O O Hf O Hf O Hf Hf O O O Hf O Hf Hf O O V Y V O O V O O O O V O O V O O O O Y O V O O O", "tags": "11100111110010101000110110011010100010101011100001110010100110110111010111121121121111111211121121112122112111212211122121112212122112112111221111111111111111111111111111", "positions_angstrom": [[1.718, 9.53, 15.648], [4.186, 4.455, 10.78], [3.147, 8.331, 11.896], [3.596, 3.694, 6.74], [5.059, 10.08, 8.56], [7.391, 4.891, 12.201], [1.756, 5.504, 13.133], [0.586, 8.382, 15.95], [7.993, 8.195, 16.838], [1.778, 8.51, 12.761], [6.963, 6.134, 8.328], [6.933, 4.547, 8.618], [9.734, 9.774, 11.251], [4.485, 0.013, 5.35], [5.884, 4.604, 12.772], [4.47, 0.942, 7.864], [1.603, 1.502, 12.213], [0.477, 1.61, 8.007], [4.698, 9.013, 7.413], [1.615, 8.083, 7.199], [3.386, 5.25, 13.268], [10.172, 5.631, 9.538], [4.222, 6.594, 6.693], [10.313, 3.257, 11.228], [7.699, 3.881, 10.946], [10.227, 4.294, 7.35], [6.672, 10.283, 8.727], [4.365, 9.301, 11.435], [3.896, 2.756, 12.736], [5.058, 1.201, 6.347], [1.402, 5.2, 11.567], [3.952, 9.093, 5.949], [10.013, 10.349, 9.78], [4.401, 7.62, 5.413], [2.312, 8.982, 5.99], [0.42, 6.954, 7.127], [7.976, 3.243, 15.847], [8.428, 6.353, 7.625], [4.268, 3.185, 9.75], [5.656, 6.439, 7.436], [0.58, 9.04, 11.793], [4.059, 3.789, 8.288], [3.195, 1.581, 11.871], [3.291, 2.011, 10.301], [7.169, 3.254, 9.545], [4.502, 2.638, 5.896], [7.608, 0.792, 7.828], [0.862, 3.185, 7.824], [8.03, 2.126, 8.699], [7.144, 7.814, 11.044], [2.044, 9.454, 14.042], [0.523, 4.506, 10.411], [9.959, 5.845, 7.866], [2.048, 3.235, 6.724], [8.427, 8.817, 11.163], [10.395, 0.1, 8.261], [6.881, 7.224, 9.544], [1.39, 3.783, 9.251], [3.802, 5.15, 6.092], [4.264, 9.639, 9.859], [4.039, 0.226, 12.165], [8.996, 0.065, 7.399], [4.031, 0.797, 16.792], [4.359, 4.269, 12.384], [0.916, 9.347, 8.0], [0.061, 2.011, 12.233], [5.755, 2.54, 9.857], [5.82, 8.599, 11.612], [6.688, 1.162, 6.512], [1.318, 7.052, 13.33], [2.917, 7.122, 7.608], [7.472, 6.474, 11.876], [0.193, 5.804, 20.735], [4.149, 2.576, 21.572], [1.073, 8.847, 21.146], [6.975, 0.459, 25.691], [9.502, 4.131, 14.947], [1.152, 2.216, 18.858], [8.905, 6.236, 24.051], [1.796, 3.619, 20.982], [6.943, 2.033, 20.945], [10.169, 4.195, 23.31], [9.617, 3.01, 20.705], [7.221, 10.359, 20.852], [1.293, 7.099, 17.479], [7.348, 1.201, 13.941], [0.376, 4.266, 19.612], [5.662, 7.05, 20.905], [0.339, 2.545, 22.343], [5.502, 6.036, 24.56], [9.329, 7.757, 21.874], [5.812, 2.461, 22.732], [2.006, 7.789, 19.052], [3.815, 9.627, 24.519], [2.812, 1.697, 20.195], [10.543, 6.161, 22.719], [7.841, 7.814, 23.345], [3.772, 3.064, 18.952], [8.071, 9.109, 19.33], [6.48, 1.168, 16.573], [6.887, 5.037, 25.535], [4.676, 8.169, 19.609], [0.607, 7.737, 23.815], [5.735, 10.078, 24.5], [3.057, 8.854, 20.52], [6.677, 8.648, 21.739], [7.649, 2.902, 23.601], [6.399, 6.322, 22.747], [3.772, 7.771, 22.103], [3.735, 10.557, 21.51], [2.227, 2.699, 23.436], [10.614, 9.944, 18.46], [2.979, 0.771, 23.263], [6.3, 8.106, 24.671], [4.672, 7.266, 15.185], [8.12, 6.228, 17.966], [9.005, 4.463, 18.593], [6.62, 0.491, 22.884], [4.861, 4.323, 23.538], [9.218, 10.283, 21.147], [3.748, 6.767, 25.063], [3.144, 4.267, 22.481], [2.288, 5.958, 15.915], [10.024, 8.636, 19.849], [8.783, 9.493, 23.962], [10.127, 1.027, 23.406], [4.308, 5.481, 17.973], [9.14, 2.623, 25.64], [1.266, 0.499, 16.04], [2.076, 5.862, 23.028], [4.695, 1.513, 24.087], [10.618, 1.159, 17.57], [9.463, 5.828, 15.926], [8.417, 1.152, 24.521], [2.9, 8.965, 16.663], [10.425, 9.541, 22.753], [8.541, 4.278, 24.736], [0.248, 3.19, 16.322], [1.472, 1.08, 21.532], [5.389, 3.224, 15.116], [2.698, 7.894, 23.818], [1.694, 9.826, 23.567], [7.988, 2.851, 19.453], [7.399, 10.081, 17.733], [1.312, 5.041, 17.946], [6.569, 6.11, 16.467], [6.694, 2.228, 15.347], [4.53, 5.176, 15.844], [4.749, 4.398, 19.167], [9.534, 0.762, 11.951], [2.983, 3.467, 16.255], [4.109, 9.984, 17.619], [6.354, 3.865, 18.793], [5.657, 9.142, 16.884], [6.079, 10.629, 19.083], [8.496, 4.652, 13.316], [8.983, 0.67, 14.227], [8.612, 1.355, 18.321], [7.041, 6.47, 19.554], [1.635, 4.332, 16.292], [0.978, 4.554, 14.189], [3.123, 10.454, 19.032], [10.027, 2.211, 13.786], [9.926, 7.139, 18.364], [9.146, 7.809, 15.064], [9.287, 9.599, 13.73], [6.147, 7.738, 15.794], [4.498, 5.192, 20.744], [9.059, 0.496, 15.882], [7.038, 8.052, 14.415]]}, "run_times": ["melt and quench of 2 cells with the learned potential PET-MAD, 64 runs (170 atoms): 2,615 to 6,395 s each on 4 vCPUs (AMD EPYC, Intel Xeon).", "r²SCAN relaxation, 128 runs (170 atoms): 99 to 728 s each on 16 vCPUs (AMD EPYC, Intel Xeon).", "HSE06 single point, 4 runs (170 atoms): 606 to 1,028 s each on 16 vCPUs (AMD EPYC, Intel Xeon)."]}